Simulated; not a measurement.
{"formula": "PtI2", "space_group": "P2_1/c", "property": "surface energy and band edges", "of": {"face": "(1 0 0)", "termination": "I, with Pt at 1.45 Å, I at 2.89 Å and I at 3.39 Å beneath it as cut"}, "method": {"name": "r²SCAN+rVV10 on a slab, with HSE06 for the band edges that are marked so", "program": "our DFT code", "known_error": "In our tests on ten faces, ionisation energies were on average 0.4 eV off in HSE06 and 0.8 in r²SCAN, and up to 1.1 and 1.7 too low (MgO), and seven faces' affinities 0.3 and 0.4 eV off on average, and up to 0.9 and 1.2; the surface energy is untested."}, "notes": ["The band edges are the crystal's own, and leave out the face's states in the gap.", "Layers, chains or molecules can stay where the learned potential left them, with forces under the limit, so the outer atoms' moves are unsure.", "The cut breaks 6.7 Pt–I (2.60 Å) bonds per nm², besides 6.7 Pt–I (3.34 Å) contacts, for the two new faces together.", "The slab is bare and stoichiometric. A learned potential (PET-OMat) chose its cut and starting positions, from which r²SCAN+rVV10 relaxed it, with its middle held. A reconstruction may have been missed.", "The remaining notes are on the crystal's structure and ground state.", "In our tests on compounds of Rh, Ir, Pd, Pt or Au with oxygen or a halogen, the gap in r²SCAN+rVV10 was typically 30 to 50% narrower than HSE06's, which may itself be too wide.", "With spin–orbit coupling a gap in r²SCAN+rVV10 is usually too narrow, so it needn't be nearer the real one than the gap without."], "caution": "Some of these results are doubtful; see the notes after them.", "structure": {"cell": {"a": 6.662, "b": 8.663, "c": 6.909, "beta": 103.15}, "sites": [["Pt", "4e", 0.2382, 0.1272, 0.4974], ["I", "4e", 0.0156, 0.5834, 0.7717], ["I", "4e", 0.4616, 0.1687, 0.2349]], "relaxed_in": "r²SCAN+rVV10", "starting_structure": "a calculated one from the Materials Project", "slab": {"atoms": 36, "thickness_A": 19.5, "surface_cell": {"a": 6.91, "b": 8.66, "gamma": 90.0}}}, "values": {"surface_energy_J_per_m2": 0.31, "ionisation_energy_eV": 5.68, "electron_affinity_eV": 4.39, "ionisation_energy_hse06_eV": 6.1, "electron_affinity_hse06_eV": 4.11, "gap_at_face_eV": 1.18, "filled_surface_states_above_valence_top_eV": 0.12, "tensile_surface_stress_averaged_over_directions_N_per_m": 0.0, "outer_atoms_move_out_from_slab_middle_A": {"I": 0.64}}, "ground_state": {"method": "r²SCAN+rVV10", "program": "our DFT code", "energy_above_hull_meV_per_atom": 16, "magnetic_order": "none"}, "notes_on_the_results": {"notes": ["Relaxing forms new Pt–I bonds of 2.60 Å in place of severed ones.", "It moves I atoms by up to 2.4 Å, so the values are of a face that has rearranged, and may no longer end as it was cut.", "The values leave out spin–orbit coupling, which takes the crystal's gap from 1.30 to 1.18 eV, and can move both band edges.", "Another cut of this face gives 0.2 J/m².", "The remaining notes are on the crystal's structure and ground state.", "Only estimates put some other structures of this formula higher, so one may still be lower. They rest partly on a stored DFT result in VASP's r²SCAN, shifted by a fit to the scale of our DFT code's r²SCAN+rVV10, and partly on a structure that a learned potential relaxed, and DFT didn't."]}, "run_times": {"this_property": ["The learned potential PET-OMat, first guess at the structure, which DFT may not use (12 atoms): 8 s on 4 vCPUs (Intel Xeon).", "The learned potential PET-OMat, screening and relaxations of candidate slabs (at most 128 atoms, 14 faces): 6.1 min on 16 vCPUs (AMD EPYC).", "Our DFT code, r²SCAN+rVV10 relaxation in a fixed cell, 4 runs (6 k-points, cell with vacuum): from 22 s (24 atoms, 5 steps) to 29 s (24 atoms, 6 steps) on 16 vCPUs (AMD EPYC), summing to 1.7 min.", "Our DFT code, r²SCAN+rVV10 single point, 4 runs (9 k-points, cell with vacuum): from 13 s (24 atoms) to 21 s (36 atoms) on 16 vCPUs (AMD EPYC), summing to 68 s.", "Our DFT code, r²SCAN+rVV10 single point, 3 runs: from 12 s (12 atoms, 36 k-points) to 27 s (24 atoms, 4 k-points, cell with vacuum) on 4 vCPUs (AMD EPYC), summing to 64 s.", "Our DFT code, r²SCAN+rVV10 single point with band energies, 2 runs (36 atoms, 9 k-points, bands at 16 k-points, cell with vacuum): 40 to 42 s each on 16 vCPUs (AMD EPYC).", "Our DFT code, r²SCAN+rVV10 single point with band energies, 2 runs (12 atoms, bands at 1 k-point): 9 s (20 k-points) and 15 s (40 k-points) on 4 vCPUs (AMD EPYC).", "Our DFT code, HSE06 single point with band energies (12 atoms, 40 k-points, bands at 6 k-points): 27 s on 32 vCPUs (AMD EPYC).", "Our DFT code, HSE06 single point, 2 runs (24 atoms, 4 k-points, cell with vacuum): 37 to 59 s each on 16 vCPUs (AMD EPYC).", "Together these used 3.5 vCPU-hours.", "These runs were for 2 cuts of its faces together."]}}